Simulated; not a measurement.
{"formula": "V3Ru2", "space_group": "P4/mmm", "property": "magnetic ground state among collinear orders", "method": {"name": "r²SCAN", "program": "dft", "known_error": "On metals of V to Ni other than oxides and halides in our tests, it told rightly whether a magnet has a net moment or is an antiferromagnet in 82 of 96, made strong magnets' net moments 14% too large on average, and gave moments to 13 of 22 that have no magnetic order. Its competing phases and elements may have used any of our builds. Put on one zero, their energies agreed within 0.13 meV per atom in nine of ten, but about one magnetic run in fifty ended in another state."}, "notes": ["The moments are spins alone, and a site's is that within a sphere whose radius is about 0.4 of its atom's shortest bond.", "A label such as V1 counts that element's sites, in the structure's order.", "Plain r²SCAN's moments in the antiferromagnetic metals that we tested were about right where the measured ones are large, but 1 to 2 μB too high where those are about 2 μB or less. Plain r²SCAN also gives moments, small or large, to many metals that have no magnetic order."], "caution": "Some of these results are doubtful; see the notes after them.", "values": {"magnetic_order": "antiferromagnetic", "kind_of_order_is_decided_in_this_method": true, "net_moment_μB_per_formula_unit": 0.0, "site_moments_μB": {"V1": [0.73, -0.73], "V3": [0.77, -0.77], "V4": [0.22, -0.22], "Ru1": [0.14, -0.14], "Ru2": [0.17, -0.17]}, "list_of_orders": [{"order": "the ground state's order (spins opposed in none of the V1–V1 pairs at 2.98 Å, none of the V1–V3 pairs at 3.04 Å and all of the V3–V3 pairs at 8.96 Å)", "energy_meV_per_magnetic_atom": -4.0}, {"order": "parallel spins", "energy_meV_per_magnetic_atom": 0}, {"order": "spins opposed in half of the V1–V1 pairs at 2.98 Å, all of the V1–V3 pairs at 3.04 Å and all of the V3–V3 pairs at 8.96 Å (0.4 μB on V)", "energy_meV_per_magnetic_atom": 24}]}, "structure": {"cell": {"a": 2.975, "c": 15.033}, "sites": [["V", "1a", 0, 0, 0], ["V", "1d", 0.5, 0.5, 0.5], ["V", "2g", 0, 0, 0.2019], ["V", "2g", 0, 0, 0.4038], ["Ru", "2h", 0.5, 0.5, 0.0996], ["Ru", "2h", 0.5, 0.5, 0.3014]], "relaxed_in": "r²SCAN", "starting_structure": "a calculated one, made by putting other elements into a structure from the Materials Project or the Crystallography Open Database and relaxing it with the learned potential PET-OMat"}, "ground_state": {"method": "r²SCAN", "program": "dft", "energy_above_hull_meV_per_atom": 39}, "notes_on_the_results": {"notes": ["By their coarse meshes of k-points, the list's energies can be several meV off.", "Spins are parallel out to 8.95 Å, and opposed in all of the V3–V3 pairs at 8.96 Å and in none at 9.01 Å. That leaves out the V atoms with smaller moments. The spins form (001) layers 3.0 to 9.0 Å apart, three up and three down.", "This is the lowest state found from 15 collinear starts. The list's distances and energies, per magnetic atom, are from rougher runs with fewer k-points, on the structure relaxed from parallel spins. With the full k-points, and relaxed only where that promised a gain, this state lies 4.2 meV per magnetic atom below parallel spins. Relaxing this order promised next to no gain, so its structure is the one to which the parallel start relaxed. The list leaves out further states, from +25 up. The atoms that count as magnetic here are half of the V."]}}